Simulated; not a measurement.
{"formula": "BaPt3Ga4", "space_group": "P4/mmm", "property": "plasma frequency and Fermi velocity", "method": {"name": "r²SCAN", "program": "The DFT code and BoltzTraP2 26.3.1", "known_error": "In our tests on 28 metals, its plasma frequencies missed the measured ones by 13% in the median and were mostly too high, most of all in the magnets Fe and FeSn, at 1.7 and 2.6 times the measured."}, "notes": ["BoltzTraP2 interpolated the bands from 792 irreducible k-points. The sums over the Fermi surface are at 300 K, without spin–orbit coupling. The plasma frequency is Drude's, unscreened. All electrons are taken to have one mean free path λ, which isn't calculated. Correlations that make electrons heavier are left out."], "structure": {"cell": {"a": 4.369, "c": 8.332}, "sites": [["Ba", "1a", 0, 0, 0], ["Pt", "1b", 0, 0, 0.5], ["Pt", "2h", 0.5, 0.5, 0.1769], ["Ga", "4i", 0, 0.5, 0.3326]], "relaxed_in": "r²SCAN", "starting_structure": "a calculated one from the Alexandria database"}, "values": {"plasma_frequency_eV": 5.2, "rms_fermi_velocity_1e5_m_per_s": 6.85, "resistivity_times_mean_free_path_1e-16_ohm_m2": 13.1, "lowest_plasma_frequency_eV": 3.45, "highest_plasma_frequency_eV": 5.88, "resistivity_times_mean_free_path_along_best_axis_1e-16_ohm_m2": 10.3, "resistivity_times_mean_free_path_along_worst_axis_1e-16_ohm_m2": 29.0}, "ground_state": {"method": "r²SCAN", "program": "dft", "energy_above_hull_meV_per_atom": 47, "magnetic_order": "none"}, "notes_on_the_results": {"notes": ["The plasma frequency is 5.88 eV in the ab plane and 3.45 along c, with a root mean square of 5.20. On their own k-mesh, these sums have 0.44 states per eV and atom at the Fermi level.", "The resistivity times λ is 10.3 × 10⁻¹⁶ Ω m² in the ab plane and 29.0 along c, with a harmonic mean of 13.1."]}, "run_times": {"this_property": ["r²SCAN single point with band energies, 2 runs (8 atoms, 294 k-points): 18 s (bands at 60 k-points) and 19 s (bands at 135 k-points) on 4 vCPUs (AMD EPYC).", "r²SCAN single point with band energies, 5 runs (8 atoms, 294 k-points): from 10 s (bands at 324 k-points) to 15 s (bands at 792 k-points) on 16 vCPUs (AMD EPYC), summing to 60 s.", "BoltzTraP2, band interpolation and Boltzmann transport, 4 runs (8 atoms, 7 bands): from 8 s (135 irreducible k-points) to 13 s (792 irreducible k-points) on 4 vCPUs (AMD EPYC), summing to 42 s.", "Together these used 21 vCPU-minutes."]}}